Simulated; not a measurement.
{"formula": "Gd2HfO5", "space_group": "Cmcm", "property": "surface energy and band edges", "of": {"face": "(1 1 0)", "termination": "3 O, with Hf at 0.42 Å beneath it as cut"}, "method": {"name": "r²SCAN on a slab, with HSE06 for the band edges that are marked so", "program": "dft", "known_error": "Magnets with a gap are untested, and on ten faces of other crystals ionisation energies were on average 0.8 eV too low in r²SCAN and 0.4 eV off in HSE06, and up to 1.7 and 1.1 too low."}, "notes": ["The slab was started in the crystal's magnetic order, and no other was tried at the face.", "The band edges are the crystal's own, and leave out the face's states in the gap.", "The moments are sizes, for each element's outermost atoms, however deep those lie. Each is within a sphere whose radius is about 0.4 of its atom's shortest bond, so a change in that bond at the face changes the value by that alone.", "The cut breaks 6.0 Gd–O (2.23 Å) and 3.0 Hf–O (2.15 Å) bonds per nm², for the two new faces together.", "The slab's atoms weren't shaken in DFT, so any distortion that orders the orbitals at the face may have been missed. In our tests with a U on six faces whose ions have a choice of orbitals, shaking lowered two surface energies, by 12 and 23%.", "The slab is bare and stoichiometric. A learned potential (PET-OMat, with Tb for Gd) chose its cut and starting positions, from which r²SCAN relaxed it, with its middle held. A reconstruction may have been missed.", "The values leave out spin–orbit coupling.", "The remaining notes are on the crystal's structure and ground state.", "The gap in r²SCAN is typically 20 to 30% too narrow, by our tests.", "r²SCAN can choose the wrong magnetic order, or give one to a crystal that really has none."], "caution": "Some of these results are doubtful; see the notes after them.", "structure": {"cell": {"a": 4.117, "b": 11.4, "c": 10.922}, "sites": [["Gd", "8f", 0, 0.1392, 0.0676], ["Hf", "4c", 0, 0.8252, 0.25], ["O", "4c", 0, 0.2706, 0.25], ["O", "8f", 0, 0.0491, 0.6195], ["O", "8f", 0, 0.288, 0.5901]], "relaxed_in": "r²SCAN", "starting_structure": "a calculated one from the Materials Project", "slab": {"atoms": 80, "thickness_A": 19.4, "surface_cell": {"a": 6.06, "b": 10.92, "gamma": 90.0}}}, "values": {"surface_energy_J_per_m2": 0.83, "ionisation_energy_eV": 5.87, "electron_affinity_eV": 1.62, "ionisation_energy_hse06_eV": 6.63, "electron_affinity_hse06_eV": 1.2, "gap_at_face_eV": 4.0, "filled_surface_states_above_valence_top_eV": 0.24, "tensile_surface_stress_averaged_over_directions_N_per_m": 1.1, "outer_atoms_move_out_from_slab_middle_A": {"O": {"least": -0.2, "greatest": -0.02}}, "moment_within_spheres_of_topmost_atoms_μB": {"Gd": 6.81}, "their_moment_within_spheres_in_the_crystal_μB": {"Gd": 6.83}}, "ground_state": {"method": "r²SCAN", "program": "dft", "energy_above_hull_meV_per_atom": 55, "magnetic_order": "antiferromagnetic"}, "notes_on_the_results": {"notes": ["The surface stress isn't converged with thickness: a thinner slab gives 0.8 N/m.", "The remaining notes are on the crystal's structure and ground state.", "Another structure of this formula, one from the Materials Project in space group Pnma, lies 6 meV per atom below the crystal."]}, "run_times": {"this_property": ["The learned potential PET-OMat, first guess at the structure, which DFT may not use (16 atoms): 10 s on 4 vCPUs (Intel Xeon).", "The learned potential PET-OMat, screening and relaxations of candidate slabs, 3 runs (at most 96 atoms): from 23 s (1 face) to 6.6 min (15 faces) on 16 vCPUs, summing to 7.7 min.", "r²SCAN relaxation in a fixed cell (48 atoms, 6 k-points, spin-polarised, cell with vacuum, 5 steps): 5.6 min on 4 vCPUs (Intel Xeon Platinum 8488C).", "r²SCAN relaxation in a fixed cell (80 atoms, 4 k-points, spin-polarised, cell with vacuum, 5 steps): 2.5 min on 16 vCPUs (AMD EPYC).", "r²SCAN single point, 3 runs (spin-polarised): from 41 s (16 atoms, 48 k-points) to 3.8 min (48 atoms, 8 k-points, cell with vacuum) on 4 vCPUs, summing to 5.1 min.", "r²SCAN single point (80 atoms, 4 k-points, spin-polarised, cell with vacuum): 5 s on one H100 GPU.", "r²SCAN relaxation in a fixed cell, 4 runs (spin-polarised, cell with vacuum): from 20 s (16 atoms, 16 k-points, 5 steps) to 5.2 min (128 atoms, 4 k-points, 7 steps) on 16 vCPUs (AMD EPYC), summing to 9.1 min.", "r²SCAN single point, 5 runs (spin-polarised, cell with vacuum): from 28 s (48 atoms, 4 k-points) to 2.7 min (128 atoms, 4 k-points) on 16 vCPUs (AMD EPYC), summing to 6.6 min.", "r²SCAN single point, 3 runs (16 atoms, spin-polarised): from 23 s (9 k-points, cell with vacuum) to 50 s (25 k-points, cell with vacuum) on 4 vCPUs (AMD EPYC), summing to 1.9 min.", "r²SCAN single point with band energies, 3 runs (spin-polarised, cell with vacuum): from 1.9 min (32 atoms, 25 k-points, bands at 32 k-points) to 10 min (128 atoms, 4 k-points, bands at 12 k-points) on 16 vCPUs (AMD EPYC), summing to 16 min.", "r²SCAN single point with band energies (16 atoms, 24 k-points, bands at 1 k-point, spin-polarised): 25 s on 4 vCPUs (AMD EPYC).", "HSE06 single point with band energies (16 atoms, 24 k-points, bands at 1 k-point, spin-polarised): 37 s on 16 vCPUs (AMD EPYC).", "HSE06 single point, 3 runs (spin-polarised, cell with vacuum): from 40 s (16 atoms, 9 k-points) to 9.8 min (80 atoms, 4 k-points) on 16 vCPUs (AMD EPYC), summing to 14 min.", "Together these used 16 vCPU-hours and 5 s of an H100.", "These runs were for 3 cuts of its faces together."]}}